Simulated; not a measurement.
{"material": "amorphous Si₅₁Al₂₈P₂₁ oxide", "family": "silicate glasses and oxynitrides", "design": {"base": "Si", "second": "Al", "second_percent": 28, "third": "P", "third_percent": 21, "fourth": null, "fourth_percent": 0, "nitrogen": 0}, "nominal_atomic_percent": {"Al": 9.44, "O": 66.27, "P": 7.08, "Si": 17.2}, "method": "One cell of this glass, which learned potentials quenched from the melt and DFT then relaxed. One cell's values scatter about the glass's. Springs kept the hot anions from pairing. So fast a quench leaves more disorder than a real glass has, and the composition may really crystallise or unmix. VASP then calculated the cells in r²SCAN+rVV10 at one k-point, without spin. A cell counts as relaxed if no force is over 0.15 eV/Å. A learned potential proposes how the ions follow a strain or a field, and directions in which it slides are pinned. That can leave one cell's modulus a fifth too high. The moduli are Voigt's averages, an upper bound. Neighbours are counted within 1.32 times the cation's usual distance to its three nearest anions, and their means are over the cations. The mean bond length averages each kind of bond's median. The formation energy is from the elements' crystals and molecules, whose runs had their own cutoff and k-meshes, with no correction. The electrons' responses are plain r²SCAN's. The spectrum is of independent electrons on a finer mesh, with the empty bands raised by HSE06's shift. Tauc's line is fitted where α is 30,000 to 200,000 per cm, and no gap is given where it ends well below the cells' lowest transitions. The index is at 633 nm, from ε∞ in a finite field, with that spectrum's dispersion.", "check_against_measurements": {"summary": "Against measurements on dense films and bulk glasses of oxides and oxynitrides, this method's mean error, and its root-mean-square error in a change, were: density 1% low and 5% (45 cases); Young's modulus 18% low and 21% (29 cases); index 1% high and 3% (34 cases); dielectric constant κ 3% low and 37% (76 cases); Tauc gap 13% low and 23% (31 cases, and 1 with no value). Over amorphous materials of all sorts, they were 1% high and 2% for 50 bond lengths, and 1% high and 13% for 53 coordination numbers. No formation energy or thermal conductivity was compared.", "properties": {"density": {"bar": "met", "least_change_taken_as_resolved": "12%"}, "Young's modulus": {"bar": "missed, with an error in a change of 21% (23% among films), against a bar of 11% and 64% for predicting no change", "least_change_taken_as_resolved": "26%"}, "refractive index": {"bar": "missed, with an error in a change of 4.1% among films, against a bar of 3.5% and 19% for predicting no change", "least_change_taken_as_resolved": "7%"}, "dielectric constant κ": {"bar": "missed, with an error in a change of 37% (45% among films), against a bar of 15% and 90% for predicting no change", "least_change_taken_as_resolved": "57%"}, "Tauc gap": {"bar": "missed, with an error in a change of 23%, against a bar of 9% and 39% for predicting no change", "least_change_taken_as_resolved": "26%"}, "mean bond length": {"bar": "missed, with an error in a change of 2.7% among films, against a bar of 2% and 22% for predicting no change", "least_change_taken_as_resolved": "4%"}, "mean coordination number": {"bar": "missed, with an error in a change of 13% (15% among films), against a bar of 10% and 69% for predicting no change", "least_change_taken_as_resolved": "17%"}}}, "atoms_in_the_cell": {"Al": 9, "O": 65, "P": 7, "Si": 17}, "density_g_per_cm3": 2.499, "youngs_modulus_gpa": 76.65, "mean_coordination": 4.0, "mean_bond_length_angstrom": 1.635, "formation_energy_ev_per_atom": -2.888, "bulk_modulus_gpa": 50.695, "shear_modulus_gpa": 30.709, "failures": [], "structure_from_the_learned_potential": {"cubic_cell_side_angstrom": 10.963, "positions_angstrom": {"Al": [[8.989, 9.626, 5.88], [4.572, 4.125, 9.583], [1.92, 3.145, 6.714], [7.97, 5.603, 6.4], [4.515, 0.49, 0.235], [1.746, 8.671, 10.51], [9.002, 10.901, 0.183], [5.149, 8.466, 2.471], [4.263, 7.959, 5.483]], "O": [[1.376, 1.579, 6.127], [7.204, 3.472, 1.669], [5.213, 2.881, 8.536], [5.124, 7.529, 0.907], [5.762, 7.84, 9.424], [0.203, 3.795, 3.93], [4.057, 0.905, 6.954], [9.24, 7.345, 10.71], [1.198, 8.711, 3.929], [1.61, 10.791, 2.611], [3.566, 9.065, 2.704], [0.704, 7.644, 6.377], [3.584, 3.373, 6.264], [7.827, 10.293, 7.104], [1.78, 2.205, 2.599], [7.495, 5.723, 0.678], [9.966, 2.202, 6.75], [5.385, 2.897, 4.288], [6.531, 9.447, 2.463], [3.929, 1.049, 9.7], [8.917, 9.918, 1.554], [7.954, 3.992, 6.974], [1.431, 8.537, 1.243], [7.087, 1.404, 2.94], [9.05, 7.989, 6.546], [10.392, 10.612, 6.155], [0.38, 8.503, 9.445], [8.438, 1.529, 0.81], [10.644, 0.109, 10.708], [5.981, 0.217, 8.482], [1.497, 4.779, 1.833], [8.518, 9.493, 4.217], [5.441, 4.446, 0.205], [7.032, 6.411, 7.727], [10.193, 6.437, 8.379], [5.39, 7.515, 4.027], [0.545, 6.268, 4.174], [3.714, 0.862, 1.767], [0.717, 6.366, 10.687], [1.471, 3.184, 8.351], [3.846, 9.616, 5.569], [1.495, 1.709, 10.462], [2.898, 7.037, 5.096], [7.438, 5.905, 4.775], [5.903, 5.368, 2.561], [5.66, 0.382, 4.923], [7.684, 1.933, 5.424], [9.945, 5.488, 1.47], [4.822, 5.646, 8.705], [0.461, 0.558, 8.404], [5.966, 1.472, 0.653], [7.924, 1.634, 8.122], [3.014, 3.928, 10.301], [3.229, 0.914, 4.252], [1.995, 10.361, 10.104], [4.964, 5.258, 5.064], [3.35, 7.982, 10.114], [1.166, 4.612, 6.181], [8.382, 7.533, 2.352], [4.971, 9.766, 10.894], [3.012, 4.068, 3.795], [0.312, 3.876, 10.674], [9.81, 5.649, 5.972], [8.112, 10.605, 9.626], [4.948, 7.562, 7.055]], "P": [[0.899, 0.425, 9.872], [6.445, 4.782, 1.241], [7.149, 1.888, 1.481], [5.635, 6.802, 8.17], [2.628, 0.941, 2.825], [7.509, 0.151, 8.325], [4.756, 8.285, 10.589]], "Si": [[0.078, 0.95, 6.798], [0.142, 4.982, 5.066], [10.274, 7.041, 6.879], [4.183, 3.853, 4.903], [6.444, 1.69, 4.444], [1.967, 9.162, 2.59], [8.393, 2.495, 6.786], [0.385, 5.123, 0.717], [8.105, 9.163, 2.706], [1.389, 7.448, 4.902], [4.149, 0.193, 5.497], [1.621, 3.252, 9.901], [8.833, 6.616, 1.131], [1.61, 3.768, 3.076], [6.016, 5.993, 4.113], [10.568, 7.17, 9.776], [4.751, 1.351, 8.372]]}}, "structure_relaxed_by_dft": {"cubic_cell_side_angstrom": 10.952, "positions_angstrom": {"Al": [[8.964, 9.61, 5.887], [4.561, 4.127, 9.585], [1.926, 3.133, 6.7], [7.96, 5.601, 6.402], [4.517, 0.495, 0.232], [1.75, 8.656, 10.498], [8.987, 10.893, 0.178], [5.141, 8.461, 2.473], [4.268, 7.949, 5.48]], "O": [[1.377, 1.574, 6.098], [7.184, 3.467, 1.656], [5.207, 2.887, 8.531], [5.14, 7.532, 0.908], [5.758, 7.837, 9.413], [0.202, 3.782, 3.932], [4.038, 0.906, 6.945], [9.228, 7.351, 10.696], [1.199, 8.706, 3.932], [1.606, 10.783, 2.611], [3.556, 9.056, 2.688], [0.71, 7.625, 6.372], [3.587, 3.362, 6.253], [7.807, 10.263, 7.114], [1.79, 2.204, 2.596], [7.486, 5.714, 0.666], [9.965, 2.194, 6.758], [5.387, 2.901, 4.263], [6.517, 9.452, 2.467], [3.911, 1.059, 9.694], [8.907, 9.909, 1.552], [7.958, 3.993, 6.986], [1.409, 8.529, 1.238], [7.09, 1.408, 2.934], [9.038, 7.968, 6.536], [10.37, 10.589, 6.168], [0.388, 8.496, 9.422], [8.437, 1.53, 0.808], [10.618, 0.093, 10.658], [5.962, 0.223, 8.466], [1.489, 4.767, 1.827], [8.502, 9.486, 4.224], [5.418, 4.449, 0.215], [7.023, 6.411, 7.726], [10.185, 6.424, 8.372], [5.388, 7.511, 4.024], [0.547, 6.259, 4.169], [3.703, 0.856, 1.754], [0.716, 6.367, 10.678], [1.486, 3.163, 8.338], [3.838, 9.604, 5.554], [1.468, 1.707, 10.459], [2.905, 7.023, 5.087], [7.441, 5.895, 4.77], [5.906, 5.365, 2.556], [5.657, 0.387, 4.924], [7.682, 1.94, 5.425], [9.93, 5.492, 1.467], [4.819, 5.647, 8.709], [0.507, 0.55, 8.385], [5.966, 1.464, 0.658], [7.919, 1.616, 8.116], [2.999, 3.928, 10.3], [3.233, 0.915, 4.231], [1.996, 10.351, 10.114], [4.97, 5.255, 5.067], [3.355, 7.973, 10.115], [1.173, 4.603, 6.176], [8.355, 7.529, 2.35], [4.972, 9.764, 10.871], [3.014, 4.074, 3.787], [0.297, 3.879, 10.649], [9.802, 5.636, 5.966], [8.075, 10.59, 9.629], [4.942, 7.55, 7.053]], "P": [[0.902, 0.417, 9.861], [6.436, 4.782, 1.234], [7.148, 1.887, 1.477], [5.628, 6.798, 8.167], [2.627, 0.938, 2.812], [7.486, 0.144, 8.324], [4.76, 8.285, 10.583]], "Si": [[0.088, 0.939, 6.789], [0.142, 4.972, 5.063], [10.268, 7.028, 6.872], [4.187, 3.852, 4.894], [6.445, 1.691, 4.437], [1.957, 9.152, 2.584], [8.392, 2.493, 6.791], [0.378, 5.119, 0.715], [8.091, 9.162, 2.709], [1.397, 7.437, 4.897], [4.14, 0.193, 5.487], [1.612, 3.246, 9.89], [8.814, 6.617, 1.125], [1.61, 3.763, 3.074], [6.018, 5.99, 4.107], [10.557, 7.169, 9.764], [4.731, 1.358, 8.362]]}}, "run_times": ["melt and quench on the learned potential PET-MAD-S 1.6 (with VASP's single points, to correct its pressure), 6 runs (98 to 103 atoms): 3,408 to 11,735 s each on 4 vCPUs (AMD EPYC, Intel Xeon).", "r²SCAN+rVV10 relaxation in VASP, 6 runs (98 to 103 atoms): 200 to 334 s each on 16 vCPUs (AMD EPYC, Intel Xeon).", "r²SCAN response to a field in VASP, 4 runs (98 atoms): 1,182 to 1,738 s each on 16 vCPUs (AMD EPYC).", "r²SCAN+rVV10 force constants in VASP, 4 runs (98 atoms): 383 to 642 s each on 16 vCPUs (AMD EPYC, Intel Xeon).", "r²SCAN+rVV10 elastic constants in VASP, 6 runs (98 to 103 atoms): 788 to 1,083 s each on 16 vCPUs (AMD EPYC, Intel Xeon).", "HSE06 levels in VASP, 4 runs (98 atoms): 112 to 243 s each on 16 vCPUs (AMD EPYC).", "r²SCAN optical spectrum in VASP, 4 runs (98 atoms): 365 to 950 s each on 16 vCPUs (AMD EPYC).", "r²SCAN response to a field in VASP (again, by damped steps, as the Born charges had missed their sum rule) (98 atoms): 2,450 s on 16 vCPUs (AMD EPYC)."]}